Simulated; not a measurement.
{"formula": "CaZrN2", "space_group": "R-3m", "property": "infrared spectrum", "method": {"name": "r²SCAN, from the harmonic vibrations at Γ and the Born charges", "program": "dft", "known_error": "In our tests of r²SCAN on 200 measured infrared and Raman lines of 41 crystals, half of the frequencies were within 1.6% and nine in ten within 7%, soft ones worst, but no intensity was compared with a measurement."}, "notes": ["By symmetry, the optical modes are A1g + Eg, seen in Raman spectra alone; and 2A2u + 2Eu, seen in infrared spectra alone.", "Only a few kinds of bond are examined in naming a mode's motion, so it may also stretch others.", "The lines are at their harmonic, transverse frequencies. Stability away from Γ wasn't calculated. Intensities are areas, averaged over directions and for a mole of the formula as it's written. A relative one has the largest as 100, and is null where symmetry forbids the line. Brackets give the direction of the field that is absorbed. Only the main shares of the kinetic energy are given."], "structure": {"cell": {"a": 3.31, "c": 16.788}, "sites": [["Ca", "3a", 0, 0, 0], ["Zr", "3b", 0, 0, 0.5], ["N", "6c", 0, 0, 0.2383]], "relaxed_in": "r²SCAN", "starting_structure": "a calculated one from the Materials Project"}, "values": {"infrared_active_lines": 4, "strongest_line_cm-1": 240, "its_intensity_km_per_mol": 4272, "total_intensity_km_per_mol": 8482, "highest_polar_longitudinal_frequency_cm-1": 613, "lines": [{"frequency_cm-1": 132, "symmetry": "Eu (⊥ c)", "relative_intensity": 49, "raman_active": false, "kinetic_energy": "Zr 43%, Ca 33%, N 24%"}, {"frequency_cm-1": 240, "symmetry": "Eu (⊥ c)", "relative_intensity": 100, "raman_active": false, "kinetic_energy": "N 58%, Ca 42%"}, {"frequency_cm-1": 285, "symmetry": "A2u (∥ c)", "relative_intensity": 40, "raman_active": false, "kinetic_energy": "N 54%, Ca 46%"}, {"frequency_cm-1": 402, "symmetry": "A2u (∥ c)", "relative_intensity": 9, "raman_active": false, "kinetic_energy": "Zr 43%, Ca 29%, N 28%"}, {"frequency_cm-1": 438, "symmetry": "Eg", "relative_intensity": null, "raman_active": true, "kinetic_energy": "N 100%", "motion": "stretches Zr–N"}, {"frequency_cm-1": 615, "symmetry": "A1g", "relative_intensity": null, "raman_active": true, "kinetic_energy": "N 100%"}]}, "ground_state": {"method": "r²SCAN", "program": "dft", "energy_above_hull_meV_per_atom": 0, "magnetic_order": "none"}, "notes_on_the_results": {"notes": ["The Born charges, as means over directions and each element's atoms, are 2.67 for Ca, 5.43 for Zr and −4.05 for N. A line's dipole needn't follow from the mean Born charges, since their principal values run from 2.26 to 3.49 for Ca and from 3.45 to 6.43 for Zr.", "The remaining notes are on the crystal's structure and ground state.", "At its size, the gap in r²SCAN is typically 20 to 40% too narrow, by our tests, and can be under half the real one."]}, "run_times": {"this_property": ["r²SCAN DFPT Γ-point phonons, permittivity and Born charges with their ground state (4 atoms, 500 k-points, further k-points of its own for the field's response): 75 s on 4 vCPUs (Intel Xeon)."]}}